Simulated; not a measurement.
{"formula": "PtAs2", "space_group": "Pa-3", "property": "the gap, split-off energies, and Rashba and valley splittings of an insulator", "method": {"name": "a study of the band edges with spin–orbit coupling, starting from the crystal as relaxed in r²SCAN", "program": "dft", "settings": {"functional": "r2SCAN"}, "run_in": "r²SCAN with spin–orbit coupling", "as_run": ["The DFT code calculated the crystal again in r²SCAN with spin–orbit coupling, self-consistently and with no atom moved."], "in_general": "The DFT code finds the band edges self-consistently with spin–orbit coupling, on the ground state's structure. A Rashba or other linear coefficient is half the slope at which the spins' branches part, from where time reversal joins them. In r²SCAN, split-off energies lie typically 5% under the measurements in Carrier and Wei (arXiv:cond-mat/0403409). One giant Rashba splitting matches Sakano's photoemission (arXiv:1205.3005). The gaps are too narrow. The DFT code gives the levels and spins. Our own scripts take their differences and slopes, and take the crystal field out of a split-off energy by Hopfield's model."}, "notes": ["The DFT code calculated the crystal again in r²SCAN with spin–orbit coupling, self-consistently and with no atom moved.", "The crystal has an inversion, which with time reversal keeps every level twofold, so no band's spins are split."], "values": {"band_gap_with_spin–orbit_coupling_in_r²SCAN_in_eV": 0.38, "split-off_energy_of_the_valence_edge_in_r²SCAN_in_eV": null, "spin_splitting_at_the_valence_edge_in_r²SCAN_in_meV": 0, "linear_coefficient_of_the_valence_edge's_spin_splitting_in_r²SCAN_in_eV_Å": 0, "share_of_Rashba's_pattern_in_the_valence_edge's_spins_in_r²SCAN_in_%": 0, "share_of_the_valence_edge's_spins_on_one_axis_in_r²SCAN_in_%": null, "overall_share_of_the_valence_edge's_spins_on_one_axis_in_r²SCAN_in_%": null, "split-off_energy_of_the_conduction_edge_in_r²SCAN_in_eV": null, "spin_splitting_at_the_conduction_edge_in_r²SCAN_in_meV": 0, "linear_coefficient_of_the_conduction_edge's_spin_splitting_in_r²SCAN_in_eV_Å": 0, "share_of_Rashba's_pattern_in_the_conduction_edge's_spins_in_r²SCAN_in_%": 0, "share_of_the_conduction_edge's_spins_on_one_axis_in_r²SCAN_in_%": null, "overall_share_of_the_conduction_edge's_spins_on_one_axis_in_r²SCAN_in_%": null, "valley_splitting_of_the_valence_edge_in_r²SCAN_in_meV": 0}, "structure": {"cell": {"a": 6.009}, "sites": [["Pt", "4a", 0, 0, 0], ["As", "8c", 0.384, 0.384, 0.384]], "relaxed_in": "r²SCAN", "starting_structure": "a measured one from the Crystallography Open Database"}, "notes_on_the_results": {"notes": ["Band gap with the coupling: 0.38 eV, indirect, from a point near k = (0.38, 0, 0.36) to R, against 0.36 eV without it. Here k is in the reciprocal axes of the conventional cell.", "Without the coupling, neither edge is a threefold level that lies clear of the other bands, so no split-off energy is given."]}, "run_times": {"this_calculation": ["r²SCAN+SOC single point with band energies (12 atoms, 5×5×5 k-mesh, with a search for the band edges over many further k-points): 2.9 min on 16 vCPUs (AMD EPYC)."]}}